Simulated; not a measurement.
{"material": "Ga(010) on Mg₂SiO₄(100) (olivine structure)", "family": "metal films on oxides and halides", "design": {"metal": "Ga(010)", "substrate": "Mg2SiO4(100)"}, "interface": "Ga(010) on Mg₂SiO₄(100) (olivine structure)", "metal_structure": "α-gallium", "model": "A clean film on a clean face, at 0 K. It is strained to a common cell with at least six of its atoms to a layer, and never to a smaller one or a multiple of that, even where the two lattices match, so it usually meets the face at many different sites. The work of adhesion is the work to part them, or twice the metal's surface energy if that is less. The contact angle follows from it by the Young–Dupré equation.", "method": "r²SCAN+rVV10 with PAW at 450 eV, in the DFT code. The learned potential PET-MAD searched for the face's reconstruction and the film's placing, and DFT relaxed the lowest that it found, with the ceramic's lower half held and the film's outer layers rigid. There is no dipole correction. Each material's crystal and surface energy, and an insulator's band edges, were calculated once beforehand, and aren't among this design's timed runs.", "check_against_measurements": {"summary": "The work of adhesion was compared with published wetting, mostly read at second hand (Harding 1970, Ogino 1973, Li 1992, Gladkikh 2015, and others). Nearly all is of liquid drops, whose works were divided by 0.78, the median ratio of the liquids' measured tensions to the calculated surface energies. On 46 pairs, changes were 0.73 J/m² off, against 0.84 for predicting none, but changes of substrate alone were no better than predicting none, and Fe, Co and Ni on silica came out about 1 J/m² too low. So the least change is supported only for a change of metal. A single contact angle, fitted to all pairs, does better, at 0.60. Pairs that reacted in the laboratory were left out, though some are allowed here, such as Ti on MgO. The angle was not scored, and the height and the barrier are unchecked. Three pairs that were found later, on Y₂O₃ and BaTiO₃, were missed by 0.4 to 0.6 J/m², and leave those figures nearly as they are. Only 16 of the listed crystals were compared, so the rest are unchecked, as are films of Sb, Bi and compounds.", "properties": {"work of adhesion": {"bar": "missed, with an error in a change of 0.73 J/m² where at most 0.45 was allowed, and 73% of signs right where 80% were needed", "least_change_taken_as_resolved": "0.8 J/m²"}}, "failed": {"a work of adhesion's change between two substrates": "an error in a change of 0.68 J/m², against a bar of 0.45 and 0.60 for predicting no change"}}, "known_limit": "The work to part is the strained film's, while the metal's surface energy is the unstrained one. The contact angle, the cap on the work of adhesion and any interface energy therefore mix the two, and may be biased where the strain changes the film's area by over 5%, as it does in this cell. The size of that bias wasn't calculated.", "caution": "Some of these results are doubtful; see the notes after them.", "work_of_adhesion_J_per_m2": 0.79, "work_to_part_J_per_m2": 0.79, "work_to_part_before_sides_relax_J_per_m2": 1.07, "work_to_part_by_PET_MAD_J_per_m2": 0.51, "given_back_as_sides_relax_J_per_m2": {"film": 0.07, "ceramic": 0.21}, "contact_angle_degrees": 114, "metal_surface_energy_J_per_m2": 1.32, "ceramic_surface_energy_mean_of_both_faces_J_per_m2": 1.37, "first_layer_above_highest_ceramic_atom_angstrom": 1.87, "first_layer_to_nearest_ceramic_atom": {"Ga–Mg": {"least_angstrom": 2.72, "mean_angstrom": 3.1, "film_atoms": 8, "film_atoms_near_the_least": 4, "near_means_within_angstrom": 0.35}, "Ga–O": {"least_angstrom": 2.04, "mean_angstrom": 2.89, "film_atoms": 8, "film_atoms_near_the_least": 2, "near_means_within_angstrom": 0.35}, "Ga–Si": {"least_angstrom": 3.27, "mean_angstrom": 3.84, "film_atoms": 8, "film_atoms_near_the_least": 5, "near_means_within_angstrom": 0.35}}, "in_the_top_angstrom_of_a_cell_of_the_bare_face": "1 Mg, 2 O and 1 Si", "area_angstrom2": 84.7, "film_principal_strains": [0.0562, 0.0014], "angle_as_laid_between_film_shortest_in_plane_bond_and_face_shortest_repeat_degrees": 55.0, "k_mesh": [5, 2, 1], "electron_barrier_with_HSE06_edges_eV": 3.03, "ceramic_HSE06_gap_on_its_mesh_eV": 6.75, "barrier_range_over_the_middle_atoms_eV": 0.36, "barrier_definition": "The bulk's HSE06 conduction edge, lined up on the electrostatic potential at the slab's middle atoms, less the slab's r²SCAN+rVV10 Fermi level. The range is the span of those atoms' line-ups. That span is between single sites of a thin, relaxed slab, and isn't the mean's error. In 173 test designs the innermost atoms alone moved the mean by at most about 0.25 eV.", "bulk_HSE06_and_r2SCAN_edges_seconds_on_16_CPUs": 66, "crystals": ["Mg₂SiO₄ is indexed in Pnma, with a = 10.146 Å, b = 5.956 Å, c = 4.743 Å, as DFT relaxed it. It started from the Crystallography Open Database's entry 9014297, which PET-MAD relaxed first.", "Ga is indexed in Cmce, with a = 4.461 Å, b = 7.564 Å, c = 4.491 Å, as DFT relaxed it."], "structure_relaxed_by_PET_MAD": {"cell_angstrom": [[0.0, 4.743, 0.0], [-17.867, 0.0, 0.0], [0.0, 0.0, 31.076]], "elements": ["Mg", "Mg", "Mg", "O", "O", "O", "O", "O", "O", "Si", "Si", "Si", "O", "O", "O", "O", "O", "O", "Mg", "Mg", "Mg", "Mg", "Mg", "Mg", "O", "O", "O", "O", "O", "O", "Si", "Si", "Si", "O", "O", "O", "O", "O", "O", "Mg", "Mg", "Mg", "Mg", "Mg", "Mg", "O", "O", "O", "O", "O", "O", "Si", "Si", "Si", "O", "O", "O", "O", "O", "O", "Mg", "Mg", "Mg", "Mg", "Mg", "Mg", "O", "O", "O", "O", "O", "O", "Si", "Si", "Si", "O", "O", "O", "O", "O", "O", "Mg", "Mg", "Mg", "Ga", "Ga", "Ga", "Ga", "Ga", "Ga", "Ga", "Ga", "Ga", "Ga", "Ga", "Ga", "Ga", "Ga", "Ga", "Ga", "Ga", "Ga", "Ga", "Ga", "Ga", "Ga", "Ga", "Ga", "Ga", "Ga", "Ga", "Ga", "Ga", "Ga", "Ga", "Ga", "Ga", "Ga", "Ga", "Ga", "Ga", "Ga", "Ga", "Ga", "Ga", "Ga", "Ga", "Ga", "Ga", "Ga", "Ga", "Ga"], "positions_angstrom": [[-1.492, 2.573, 5.5], [-7.447, 2.573, 5.5], [-13.403, 2.573, 5.5], [-3.137, 3.409, 5.678], [-9.093, 3.409, 5.678], [-15.049, 3.409, 5.678], [-5.801, 3.409, 5.678], [-11.757, 3.409, 5.678], [-17.712, 3.409, 5.678], [-4.469, 2.757, 6.356], [-10.425, 2.757, 6.356], [-16.38, 2.757, 6.356], [-4.469, 1.166, 6.511], [-10.424, 1.166, 6.511], [-16.38, 1.166, 6.511], [-1.491, 1.255, 6.859], [-7.447, 1.255, 6.859], [-13.402, 1.255, 6.859], [-17.819, 0.024, 7.341], [-5.908, 0.024, 7.341], [-11.864, 0.024, 7.341], [-3.03, 0.024, 7.342], [-8.986, 0.024, 7.342], [-14.941, 0.024, 7.342], [-4.469, 3.463, 7.875], [-10.424, 3.463, 7.875], [-16.38, 3.463, 7.875], [-1.491, 3.612, 8.245], [-7.446, 3.612, 8.245], [-13.402, 3.612, 8.245], [-1.49, 2.004, 8.363], [-7.446, 2.004, 8.363], [-13.402, 2.004, 8.363], [-2.788, 1.299, 9.05], [-8.743, 1.299, 9.05], [-14.699, 1.299, 9.05], [-0.193, 1.299, 9.05], [-6.149, 1.299, 9.05], [-12.104, 1.299, 9.05], [-4.467, 2.33, 9.618], [-10.422, 2.33, 9.618], [-16.378, 2.33, 9.618], [-1.47, 4.699, 10.226], [-7.441, 4.698, 10.187], [-13.411, 4.698, 10.227], [-3.155, 3.689, 10.721], [-9.136, 3.687, 10.729], [-15.068, 3.639, 10.814], [-5.742, 3.69, 10.73], [-11.724, 3.684, 10.722], [-17.679, 3.64, 10.813], [-4.455, 4.41, 11.417], [-10.425, 4.404, 11.417], [-16.373, 4.327, 11.523], [-4.439, 1.275, 11.509], [-10.438, 1.27, 11.508], [-16.374, 1.199, 11.567], [-1.597, 1.013, 12.08], [-7.434, 1.104, 11.866], [-13.283, 1.011, 12.074], [-0.019, 2.294, 12.564], [-5.976, 2.394, 12.452], [-11.937, 2.422, 12.366], [-2.934, 2.432, 12.36], [-8.898, 2.391, 12.447], [-14.855, 2.294, 12.56], [-4.423, 3.667, 12.906], [-10.45, 3.658, 12.904], [-16.372, 3.568, 13.009], [-1.52, 3.434, 13.355], [-7.438, 3.529, 13.233], [-13.355, 3.431, 13.351], [-1.484, 0.277, 13.575], [-7.436, 0.378, 13.372], [-13.386, 0.274, 13.57], [-2.778, 0.827, 14.513], [-8.784, 1.014, 14.03], [-14.761, 0.911, 14.136], [-0.11, 0.919, 14.136], [-6.091, 1.016, 14.036], [-12.082, 0.83, 14.49], [-4.584, -0.045, 14.527], [-10.284, -0.055, 14.523], [-16.373, -0.051, 14.621], [-12.123, 6.299, 16.394], [-16.316, 6.406, 17.126], [-20.54, 6.286, 16.406], [-25.265, 6.382, 16.93], [-14.281, 7.822, 16.386], [-18.359, 7.805, 16.373], [-22.99, 7.684, 16.509], [-27.55, 7.672, 16.496], [-11.911, 3.743, 17.991], [-16.319, 3.997, 18.2], [-20.721, 3.738, 17.986], [-25.234, 4.008, 18.107], [-14.022, 5.325, 17.952], [-18.61, 5.324, 17.948], [-22.826, 5.352, 17.879], [-27.662, 5.344, 17.881], [-14.074, 6.006, 20.37], [-18.54, 6.006, 20.37], [-23.007, 6.006, 20.37], [-27.474, 6.006, 20.37], [-11.84, 7.572, 20.37], [-16.307, 7.572, 20.37], [-20.774, 7.572, 20.37], [-25.241, 7.572, 20.37], [-14.074, 3.635, 21.794], [-18.54, 3.635, 21.794], [-23.007, 3.635, 21.794], [-27.474, 3.635, 21.794], [-11.84, 5.2, 21.794], [-16.307, 5.2, 21.794], [-20.774, 5.2, 21.794], [-25.241, 5.2, 21.794], [-11.84, 6.006, 24.151], [-16.307, 6.006, 24.151], [-20.774, 6.006, 24.151], [-25.241, 6.006, 24.151], [-14.074, 7.572, 24.151], [-18.54, 7.572, 24.151], [-23.007, 7.572, 24.151], [-27.474, 7.572, 24.151], [-11.84, 3.635, 25.576], [-16.307, 3.635, 25.576], [-20.774, 3.635, 25.576], [-25.241, 3.635, 25.576], [-14.074, 5.2, 25.576], [-18.54, 5.2, 25.576], [-23.007, 5.2, 25.576], [-27.474, 5.2, 25.576]]}, "structure_relaxed_by_DFT": {"cell_angstrom": [[0.0, 4.743, 0.0], [-17.867, 0.0, 0.0], [0.0, 0.0, 31.076]], "elements": ["Mg", "Mg", "Mg", "O", "O", "O", "O", "O", "O", "Si", "Si", "Si", "O", "O", "O", "O", "O", "O", "Mg", "Mg", "Mg", "Mg", "Mg", "Mg", "O", "O", "O", "O", "O", "O", "Si", "Si", "Si", "O", "O", "O", "O", "O", "O", "Mg", "Mg", "Mg", "Mg", "Mg", "Mg", "O", "O", "O", "O", "O", "O", "Si", "Si", "Si", "O", "O", "O", "O", "O", "O", "Mg", "Mg", "Mg", "Mg", "Mg", "Mg", "O", "O", "O", "O", "O", "O", "Si", "Si", "Si", "O", "O", "O", "O", "O", "O", "Mg", "Mg", "Mg", "Ga", "Ga", "Ga", "Ga", "Ga", "Ga", "Ga", "Ga", "Ga", "Ga", "Ga", "Ga", "Ga", "Ga", "Ga", "Ga", "Ga", "Ga", "Ga", "Ga", "Ga", "Ga", "Ga", "Ga", "Ga", "Ga", "Ga", "Ga", "Ga", "Ga", "Ga", "Ga", "Ga", "Ga", "Ga", "Ga", "Ga", "Ga", "Ga", "Ga", "Ga", "Ga", "Ga", "Ga", "Ga", "Ga", "Ga", "Ga"], "positions_angstrom": [[-1.492, 2.573, 5.5], [-7.447, 2.573, 5.5], [-13.403, 2.573, 5.5], [-3.137, 3.409, 5.678], [-9.093, 3.409, 5.678], [-15.049, 3.409, 5.678], [-5.801, 3.409, 5.678], [-11.757, 3.409, 5.678], [-17.712, 3.409, 5.678], [-4.469, 2.757, 6.356], [-10.425, 2.757, 6.356], [-16.38, 2.757, 6.356], [-4.469, 1.166, 6.511], [-10.424, 1.166, 6.511], [-16.38, 1.166, 6.511], [-1.491, 1.255, 6.859], [-7.447, 1.255, 6.859], [-13.402, 1.255, 6.859], [-17.819, 0.024, 7.341], [-5.908, 0.024, 7.341], [-11.864, 0.024, 7.341], [-3.03, 0.024, 7.342], [-8.986, 0.024, 7.342], [-14.941, 0.024, 7.342], [-4.469, 3.463, 7.875], [-10.424, 3.463, 7.875], [-16.38, 3.463, 7.875], [-1.491, 3.612, 8.245], [-7.446, 3.612, 8.245], [-13.402, 3.612, 8.245], [-1.49, 2.004, 8.363], [-7.446, 2.004, 8.363], [-13.402, 2.004, 8.363], [-2.788, 1.299, 9.05], [-8.743, 1.299, 9.05], [-14.699, 1.299, 9.05], [-0.193, 1.299, 9.05], [-6.149, 1.299, 9.05], [-12.104, 1.299, 9.05], [-4.467, 2.33, 9.618], [-10.422, 2.33, 9.618], [-16.378, 2.33, 9.618], [-1.482, 4.699, 10.195], [-7.446, 4.695, 10.172], [-13.408, 4.699, 10.197], [-3.163, 3.676, 10.74], [-9.136, 3.677, 10.739], [-15.073, 3.657, 10.798], [-5.755, 3.678, 10.74], [-11.73, 3.674, 10.74], [-17.682, 3.658, 10.797], [-4.463, 4.388, 11.431], [-10.429, 4.386, 11.431], [-16.377, 4.355, 11.495], [-4.455, 1.254, 11.533], [-10.437, 1.252, 11.527], [-16.377, 1.226, 11.544], [-1.558, 1.045, 11.997], [-7.441, 1.083, 11.877], [-13.334, 1.042, 12.004], [-0.026, 2.339, 12.492], [-5.988, 2.38, 12.44], [-11.939, 2.396, 12.4], [-2.952, 2.4, 12.399], [-8.904, 2.376, 12.436], [-14.864, 2.337, 12.499], [-4.449, 3.647, 12.925], [-10.443, 3.642, 12.923], [-16.378, 3.609, 12.992], [-1.519, 3.471, 13.322], [-7.446, 3.505, 13.242], [-13.37, 3.468, 13.329], [-1.476, 0.318, 13.488], [-7.449, 0.352, 13.371], [-13.412, 0.316, 13.497], [-2.811, 0.93, 14.312], [-8.78, 1.003, 14.058], [-14.764, 0.965, 14.11], [-0.124, 0.969, 14.099], [-6.126, 1.004, 14.079], [-12.071, 0.927, 14.314], [-4.565, -0.018, 14.51], [-10.322, -0.031, 14.511], [-16.381, 0.013, 14.57], [-12.063, 6.49, 16.187], [-16.343, 6.718, 17.169], [-20.627, 6.482, 16.182], [-25.254, 6.351, 16.39], [-14.234, 7.884, 16.29], [-18.45, 7.872, 16.266], [-22.964, 7.702, 16.507], [-27.571, 7.676, 16.49], [-11.96, 3.986, 17.891], [-16.338, 4.318, 18.182], [-20.708, 3.976, 17.891], [-25.258, 3.989, 17.812], [-14.055, 5.46, 17.639], [-18.621, 5.454, 17.632], [-22.886, 5.367, 17.656], [-27.63, 5.35, 17.649], [-14.083, 5.952, 20.126], [-18.55, 5.952, 20.126], [-23.017, 5.952, 20.126], [-27.484, 5.952, 20.126], [-11.85, 7.517, 20.126], [-16.317, 7.517, 20.126], [-20.784, 7.517, 20.126], [-25.25, 7.517, 20.126], [-14.083, 3.58, 21.551], [-18.55, 3.58, 21.551], [-23.017, 3.58, 21.551], [-27.484, 3.58, 21.551], [-11.85, 5.145, 21.551], [-16.317, 5.145, 21.551], [-20.784, 5.145, 21.551], [-25.25, 5.145, 21.551], [-11.85, 5.952, 23.908], [-16.317, 5.952, 23.908], [-20.784, 5.952, 23.908], [-25.25, 5.952, 23.908], [-14.083, 7.517, 23.908], [-18.55, 7.517, 23.908], [-23.017, 7.517, 23.908], [-27.484, 7.517, 23.908], [-11.85, 3.58, 25.333], [-16.317, 3.58, 25.333], [-20.784, 3.58, 25.333], [-25.25, 3.58, 25.333], [-14.083, 5.145, 25.333], [-18.55, 5.145, 25.333], [-23.017, 5.145, 25.333], [-27.484, 5.145, 25.333]]}, "notes_on_the_results": {"warnings": ["The ceramic's top, from which the height is taken, is at its highest Mg, and 0.27 Å above the bare face's. Of the atoms in its outer 1 Å, 3 of 3 Mg have risen by 0.21 to 0.27 Å and 2 of 8 O have risen by 0.19 Å. The rest have kept their heights within 0.1 Å.", "Ga(010) is a costly face of α-Ga (1.32 J/m², against 0.75 for (100) by the same method), so it overstates how strongly gallium can hold."]}, "run_times": ["search of a film's placings with PET-MAD (132 atoms): 142 s on 16 vCPUs (AMD EPYC).", "r²SCAN+rVV10 relaxation of a slab, 5 runs (48 to 132 atoms): 69 to 613 s each on 16 vCPUs (AMD EPYC).", "r²SCAN+rVV10 levels of a slab (132 atoms): 227 s on 16 vCPUs (Intel Xeon)."]}